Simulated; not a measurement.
{"formula": "Zn3SnS2F6", "space_group": "P-3m1", "property": "refractive index and optical absorption", "method": {"name": "r²SCAN by independent particles, moved to HSE06's gap, without excitons, local fields, phonons or spin–orbit coupling", "program": "dft", "known_error": "In our tests on 54 crystals with direct gaps over 1.2 eV, it missed the refractive index measured below the gap by 3% on average, while Abbe numbers were about a quarter too high, and absorption near the edge was often only half the measured."}, "notes": ["The remaining notes are on the crystal's structure and ground state.", "The gap of a halide in r²SCAN is typically 25 to 35% too narrow, by our tests."], "values": {"refractive_index_at_long_wavelengths": 1.82, "electronic_permittivity": 3.32, "refractive_index_at_589_nm": 1.86, "refractive_index_at_589_nm_by_polarisation": {"across c": 1.88, "along c": 1.82}, "birefringence_at_long_wavelengths": 0.05, "birefringence_at_589_nm": 0.053, "abbe_number": 31, "onset_of_direct_absorption_at_1_per_μm_eV": 4.74, "onset_above_band_gap_eV": 0.2, "onset_of_direct_absorption_at_10_per_μm_eV": 5.27, "direct_absorption_at_589_nm_per_μm": 0, "efficiency_of_an_ideal_solar_cell_0.5_μm_thick_by_direct_absorption_percent": 0.0}, "structure": {"cell": {"a": 6.618, "c": 4.778}, "sites": [["Zn", "3e", 0.5, 0, 0], ["Sn", "1b", 0, 0, 0.5], ["S", "2d", "1/3", "2/3", 0.2345], ["F", "6i", 0.1413, 0.8587, 0.741]], "relaxed_in": "r²SCAN", "starting_structure": "a calculated one from the Alexandria database"}, "ground_state": {"method": "r²SCAN", "program": "dft", "energy_above_hull_meV_per_atom": 75, "magnetic_order": "none"}, "notes_on_the_results": {"notes": ["Every transition is moved up by 0.78 eV, which makes the least direct gap 4.70 eV, as in HSE06. The band gap in HSE06 is 4.54 eV, and without phonons nothing is absorbed between the two.", "The transition across r²SCAN's least direct gap, at Γ, is forbidden or nearly so: its Kane energy 2|p|²/m is under 0.01 eV. The first transition at that point whose mean Kane energy is 1 eV or more lies 0.04 eV higher.", "Some polarisation reaches 1 per μm at 4.72 eV, and at 4.80 eV all of them do, a spread of 0.09 eV. By axis, it is first reached at 4.80 eV across c and 4.72 eV along c.", "Up to 12 eV, the mean ε₂, smoothed by 0.1 eV, has peaks of 2.4 at 6.1 eV, 7.6 at 7.8 eV, 7.8 at 8.2 eV and 3.1 at 11.2 eV.", "The onsets share the error of HSE06's gap. In our tests on crystals other than halides to which it gave 4 to 6 eV, HSE06 missed 14 measured band gaps by 0.4 eV on average, nearly always too narrow, and 28 edges of absorption by as much, either way."]}, "run_times": {"this_property": ["HSE06 single point with band energies (12 atoms, 36 k-points, bands at 3 k-points): 15 s on 16 vCPUs (AMD EPYC).", "r²SCAN single point with independent-particle optics (12 atoms, 150 k-points, 91 bands, k·p interpolation between the k-points): 32 s on 4 vCPUs (AMD EPYC).", "r²SCAN single point with independent-particle optics (12 atoms, 150 k-points, 1 k-point for the optics, 22 empty bands): 13 s on 4 vCPUs (AMD EPYC).", "Together these used 7.0 vCPU-minutes."]}}